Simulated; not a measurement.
{"formula": "La4B4Br5", "space_group": "C2/m", "property": "surface energy and work function", "of": {"face": "(0 0 1)", "termination": "half a plane of Br, with Br at 1.13 Å and La at 1.40 Å beneath it as cut"}, "method": {"name": "r²SCAN+rVV10 on a slab", "program": "dft", "known_error": "In our r²SCAN tests, work functions were 0.2 eV too low on average and up to 0.7 (37 faces of 16 crystals), and five elements' mean surface energies within 21% of measurement; compounds' are untested."}, "notes": ["The surface stress is rough: in our test on one face of a metal, it went from 0.8 to 1.9 N/m with the mesh and the thickness.", "The cut leaves half of one plane on each side, and a face that ends in a whole plane can have very different values.", "The cut breaks 15.3 La–Br (3.34 to 3.64 Å) bonds per nm², for the two new faces together.", "The slab is bare and stoichiometric. A learned potential (PET-OMat) chose its cut and starting positions, from which r²SCAN+rVV10 relaxed it, with its middle held. A reconstruction may have been missed, and no other thickness was tried."], "caution": "Some of these results are doubtful; see the notes after them.", "structure": {"cell": {"a": 18.247, "b": 4.296, "c": 19.122, "beta": 117.77}, "sites": [["La", "4i", 0.1157, 0, 0.3014], ["La", "4i", 0.1581, 0, 0.583], ["La", "4i", 0.3411, 0, 0.2248], ["La", "4i", 0.3722, 0, 0.8768], ["B", "4i", 0.1918, 0, 0.2136], ["B", "4i", 0.2734, 0, 0.3256], ["B", "8j", 0.233, 0.3154, 0.2702], ["Br", "2a", 0, 0, 0], ["Br", "2d", 0, 0.5, 0.5], ["Br", "4i", 0.0401, 0, 0.6666], ["Br", "4i", 0.22, 0, 0.9061], ["Br", "4i", 0.3332, 0, 0.5666], ["Br", "4i", 0.4955, 0, 0.1832]], "relaxed_in": "r²SCAN+rVV10", "starting_structure": "a measured one from the Crystallography Open Database", "slab": {"atoms": 52, "thickness_A": 16.9, "surface_cell": {"a": 8.59, "b": 9.37, "gamma": 76.8}}}, "values": {"surface_energy_J_per_m2": 0.3, "work_function_eV": 3.65, "tensile_surface_stress_averaged_over_directions_N_per_m": -0.1, "outer_atoms_move_out_from_slab_middle_A": {"Br": 0.69}}, "ground_state": {"method": "r²SCAN+rVV10", "program": "dft", "energy_above_hull_meV_per_atom": 0, "magnetic_order": "none"}, "notes_on_the_results": {"notes": ["Relaxing moves Br atoms by up to 1.6 Å, so the values are of a face that has rearranged, and may no longer end as it was cut.", "The atoms of so soft a crystal can stay where the learned potential left them, with forces under the limit, so the outer atoms' moves are unsure.", "Another cut of this face gives 0.27 J/m²."]}, "run_times": {"this_property": ["The learned potential PET-OMat, first guess at the structure, which DFT may not use (26 atoms): 13 s on 4 vCPUs (Intel Xeon).", "The learned potential PET-OMat, screening and relaxations of candidate slabs, 3 runs (at most 112 atoms): from 99 s (1 face) to 6.0 min (14 faces) on 16 vCPUs, summing to 10 min.", "r²SCAN+rVV10 relaxation in a fixed cell, 4 runs (52 atoms, cell with vacuum, 5 steps): from 78 s (18 k-points) to 4.0 min (27 k-points) on 16 vCPUs (Intel Xeon), summing to 8.8 min.", "r²SCAN+rVV10 single point, 7 runs: from 33 s (52 atoms, 39 k-points, cell with vacuum) to 3.8 min (52 atoms, 52 k-points, cell with vacuum) on 16 vCPUs, summing to 15 min.", "r²SCAN+rVV10 single point with band energies, 2 runs (52 atoms, 42 k-points, bands at 17 k-points, cell with vacuum): 76 to 78 s each on 16 vCPUs (AMD EPYC).", "Together these used 9.7 vCPU-hours.", "These runs were for 4 cuts of its faces together."]}}